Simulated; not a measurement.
{"formula": "NbRh2Zn", "space_group": "Pmmn", "property": "relaxed structure and formation energy", "method": {"name": "r²SCAN", "program": "dft", "known_error": "On alloys and other crystals with few anions or none in our tests, it missed measured formation enthalpies by 0.05 eV per atom and volumes by 1.5% on average. Its competing phases and elements may have used any of our builds. Put on one zero, their energies agreed within 0.13 meV per atom in nine of ten, but about one magnetic run in fifty ended in another state."}, "notes": ["DFT took every step of the relaxation. No distortion of lower symmetry was looked for, except any that an order of spins or orbitals brings, so the crystal may be unstable against one.", "The hull is built from a list of measured and predicted phases of these elements, in the same method. Most of those were relaxed by a learned potential and then loosely by DFT, which in a few left the potential's cell as it was.", "In our tests the cohesive energies of 22 transition metals missed by 0.4 eV per atom on average, and a compound carries its elements' errors in proportion.", "The states at the Fermi level are averaged over about 0.1 eV.", "The formation energy is relative to bcc Nb, fcc Rh and hcp Zn."], "caution": "Some of these results are doubtful; see the notes after them.", "structure": {"origin_choice": 2, "cell": {"a": 4.467, "b": 5.716, "c": 4.562}, "sites": [["Nb", "2a", 0.25, 0.25, 0.1851], ["Rh", "4e", 0.25, 0.0031, 0.6969], ["Zn", "2b", 0.25, 0.75, 0.2074]], "relaxed_in": "r²SCAN", "before_relaxation": {"source": "a calculated one from the Open Quantum Materials Database", "space_group": "Pmmn", "origin_choice": 2, "cell": {"a": 4.497, "b": 5.736, "c": 4.636}, "sites": [["Nb", "2a", 0.25, 0.25, 0.1819], ["Rh", "4e", 0.25, 0.0029, 0.6939], ["Zn", "2b", 0.25, 0.75, 0.2031]]}}, "values": {"formation_energy_eV_per_atom": -0.549, "energy_above_hull_meV_per_atom": 46, "cohesive_energy_eV_per_atom": 5.25, "band_gap_eV": 0.0, "states_at_fermi_level_per_eV_per_atom": 0.57, "unenhanced_sommerfeld_coefficient_mJ_per_K2_per_mol_of_atoms": 1.34, "density_g_per_cm3": 10.38, "volume_Å3_per_atom": 14.56, "magnetic_order": "none", "dimensions_of_bonding": 3, "is_polar": false, "nearest_neighbours_Å": {"Nb–Rh": 2.64, "Rh–Zn": 2.66}, "neighbours": {"Nb": "8 Rh (2 at 2.64, 4 at 2.72 and 2 at 2.73 Å) and 4 Zn at 2.86 Å [anticuboctahedron]", "Rh": "4 Nb (1 at 2.64, 2 at 2.72 and 1 at 2.73 Å), 4 Zn (1 at 2.66, 2 at 2.68 and 1 at 2.74 Å) and 4 Rh (1 at 2.82, 2 at 2.87 and 1 at 2.89 Å) [anticuboctahedron]", "Zn": "8 Rh (2 at 2.66, 4 at 2.68 and 2 at 2.74 Å) and 4 Nb at 2.86 Å [anticuboctahedron]"}, "lowest_mixture_of_other_formulas": [{"formula": "NbRh4Zn3", "space_group": "P4/mmm", "share_of_atoms": 0.667, "formation_energy_eV_per_atom": -0.595, "structure_is_from": "Alexandria"}, {"formula": "Nb2Rh", "space_group": "P4_2/mnm", "share_of_atoms": 0.2, "formation_energy_eV_per_atom": -0.365, "structure_is_from": "Alexandria"}, {"formula": "NbRh3", "space_group": "P6_3/mmc", "share_of_atoms": 0.133, "formation_energy_eV_per_atom": -0.582, "structure_is_from": "the Materials Project"}], "energy_above_that_mixture_meV_per_atom": -2}, "notes_on_the_results": {"notes": ["Started from a learned potential's guess instead, DFT relaxes the crystal into another form, which isn't clearly lower.", "The crystal lies 46 meV per atom above another structure of this formula, one from OQMD in space group I4/mmm. That structure has a formation energy of −0.595 eV per atom and 14.6 Å³ per atom, and is listed with 4 atoms in its primitive cell. On its own mesh of k-points, that structure's gap is zero in r²SCAN.", "No lower state came from starting with parallel or opposed spins."]}, "run_times": {"relaxation_and_ground_state": ["The learned potential PET-MAD, first guess at the structure, which DFT may not use (8 atoms): 11 s on 4 vCPUs (AMD EPYC).", "r²SCAN single point, 20 runs: from 10 s (8 atoms, 280 k-points, light settings) to 61 s (16 atoms, 128 k-points, spin-polarised, light settings) on 4 vCPUs (Intel Xeon), summing to 8.4 min.", "r²SCAN single point, 2 runs (16 atoms, 128 k-points, spin-polarised, light settings): 8 to 9 s each on 16 vCPUs (AMD EPYC).", "r²SCAN relaxation, 3 runs (8 atoms): from 9 s (336 k-points, 6 steps) to 14 s (350 k-points, 7 steps) on 16 vCPUs, summing to 32 s.", "r²SCAN relaxation (8 atoms, 120 k-points, 4 steps): 18 s on 4 vCPUs (Intel Xeon).", "r²SCAN single point with band energies (8 atoms, 360 k-points, bands at 320 k-points): 6 s on 16 vCPUs (AMD EPYC).", "Together these used 50 vCPU-minutes."]}}